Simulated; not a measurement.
{"formula": "NaH", "space_group": "Fm-3m", "property": "relaxed structure and ground state", "method": {"name": "SCAN", "program": "VASP 6.6.1", "in_general": "The crystal is relaxed with density functional theory in VASP, a plane-wave PAW code, using SCAN, a meta-GGA functional, with spin. DFT starts from a learned potential's guess (PET-MAD or PET-OMat) where that lies near the starting structure, and from the starting structure too where the guess goes far. A few collinear magnetic orders are tried wherever a moment survives, and the relaxation keeps the starting symmetry unless such an order lowers it. All this is at 0 K, for perfectly ordered crystals, without zero-point energy, spin–orbit coupling, a Hubbard U or long-range dispersion forces. VASP gives the energies, forces and stresses, and our own optimiser moves the atoms and the cell, with the stress corrected for the finite cutoff."}, "values": {"volume_Å3_per_atom": 13.35, "density_g_per_cm3": 1.49, "formation_energy_eV_per_atom": -0.302, "band_gap_eV": 4.41, "least_direct_gap_eV": 5.28, "magnetic_order": "none"}, "structure": {"cell": {"a": 4.744}, "sites": [["Na", "4a", 0, 0, 0], ["H", "4b", 0.5, 0.5, 0.5]], "relaxed_in": "SCAN", "starting_structure": "a measured one from the Crystallography Open Database", "before_relaxation": {"space_group": "Fm-3m", "cell": {"a": 4.88}, "sites": [["Na", "4a", 0, 0, 0], ["H", "4b", 0.5, 0.5, 0.5]]}}, "measured": ["Measured at an unlisted temperature: a = 4.880 Å (Wyckoff, Crystal Structures, volume 1, 1963; COD 9008680). The relaxed volume is 8.1% smaller."], "notes_on_the_results": {"notes": ["Relaxed NaH: space group Fm-3m, 2 atoms in the primitive cell, 13.35 Å³ per atom, 1.49 g/cm³", "Neighbours: Na has 6 H at 2.37 Å [NaH₆ octahedron]. H has 6 Na at 2.37 Å. The shortest Na–Na distance is 3.35 Å.", "Formation energy: −0.302 eV per atom, from bcc Na (space group Im-3m) and H₂ molecules.", "Magnetism: no moments survive from a start with parallel spins.", "Band gap (SCAN): 4.41 eV, indirect, from W to L. The least direct gap is 5.28 eV, at L."]}, "run_times": {"this_calculation": ["VASP, SCAN single point, 2 runs (2 atoms): 23 s (6×6×6 k-mesh, spin-polarised, light settings) and 25 s (9×9×9 k-mesh) on 4 vCPUs (AMD EPYC).", "The learned potential PET-OMat, finite-difference Hessian to precondition DFT's relaxation (2 atoms): 9 s on 4 vCPUs (AMD EPYC).", "VASP, SCAN relaxation (2 atoms, 6×6×6 k-mesh, 3 steps): 54 s on 4 vCPUs (AMD EPYC).", "VASP, SCAN single point with band energies (2 atoms, 7×7×7 k-mesh, bands at 80 k-points): 53 s on 4 vCPUs (AMD EPYC).", "Together these used 11 vCPU-minutes."]}}